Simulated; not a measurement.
{"formula": "ScCoC", "space_group": "P4_2/mmc", "property": "relaxed structure and formation energy", "method": {"name": "r²SCAN", "program": "dft", "known_error": "On magnetic metals in our tests, it missed measured formation enthalpies by 0.08 eV per atom and volumes by 2% on average. Its competing phases and elements may have used any of our builds. Put on one zero, their energies agreed within 0.13 meV per atom in nine of ten, but about one magnetic run in fifty ended in another state."}, "notes": ["A learned potential took the relaxation's first steps, and DFT finished it. No distortion of lower symmetry was looked for, except any that an order of spins or orbitals brings, so the crystal may be unstable against one.", "The hull is built from a list of measured and predicted phases of these elements, in the same method. Most of those were relaxed by a learned potential and then loosely by DFT, which in a few left the potential's cell as it was.", "In our tests the cohesive energies of 22 transition metals missed by 0.4 eV per atom on average, and a compound carries its elements' errors in proportion.", "The states at the Fermi level are averaged over about 0.1 eV.", "The formation energy is relative to hcp Sc (ferromagnetic in r²SCAN, unlike the real metal; the moments lower that metal by about 40 meV per Sc atom), ferromagnetic fcc Co (lower in r²SCAN than its usual form) and graphite.", "Our list of phases has no other structure of this formula, so none was compared.", "r²SCAN puts the magnetic metals Cr, Fe and Co too low in energy beside many of their compounds, so one that has been made can seem unstable, most of all where that element is among its competing phases. In our tests, the formation energies of CoSb, Co₂P, Zr₂Co, HfCo₂, FeGe, FeSi and Cr₃Si lay about 0.1 to 0.2 eV per atom above measured ones, but those of Pt's alloys with Cr or Fe (CrPt₃, FePt, FePt₃ and Fe₃Pt) lay about as far below.", "r²SCAN can give a metal moments that are too large, or that the real one lacks, and can choose the wrong order."], "values": {"formation_energy_eV_per_atom": -0.383, "energy_above_hull_meV_per_atom": 42, "cohesive_energy_eV_per_atom": 5.84, "band_gap_eV": 0.0, "states_at_fermi_level_per_eV_per_atom": 0.39, "unenhanced_sommerfeld_coefficient_mJ_per_K2_per_mol_of_atoms": 0.91, "density_g_per_cm3": 4.93, "volume_Å3_per_atom": 13.02, "magnetic_order": "antiferromagnetic", "kind_of_order_is_decided_in_this_method": true, "net_moment_μB_per_formula_unit": 0.0, "dimensions_of_bonding": 3, "is_polar": false, "nearest_neighbours_Å": {"Co–C": 1.78, "Sc–C": 2.35}, "neighbours": {"Sc": "4 C at 2.35 Å, 8 Co at 2.95 Å and 2 Sc at 3.09 Å [ScC₄ tetrahedron, angles 98 to 115°]", "Co": "2 C at 1.78 Å (180° apart) and 8 Sc at 2.95 Å", "C": "2 Co at 1.78 Å (180° apart) and 4 Sc at 2.35 Å [CCo₂Sc₄ octahedron, angles 82 to 98°]"}, "shortest_distances_of_other_pairs_Å": {"Co–Co": 3.09}, "lowest_mixture_of_other_formulas": [{"formula": "Sc3CoC4", "space_group": "Immm", "share_of_atoms": 0.667, "formation_energy_eV_per_atom": -0.535, "structure_is_from": "the Materials Project"}, {"formula": "ScCo2", "space_group": "Fd-3m", "share_of_atoms": 0.25, "formation_energy_eV_per_atom": -0.275, "structure_is_from": "the Materials Project"}, {"formula": "Co", "share_of_atoms": 0.083}], "energy_above_that_mixture_meV_per_atom": 42}, "structure": {"cell": {"a": 3.555, "c": 6.178}, "sites": [["Sc", "2e", 0, 0, 0.25], ["Co", "2b", 0.5, 0.5, 0], ["C", "2c", 0, 0.5, 0]], "relaxed_in": "r²SCAN", "before_relaxation": {"source": "a guess, made by putting other elements into another crystal's structure, and relaxing or resizing it with learned potentials", "space_group": "P4_2/mmc", "cell": {"a": 3.559, "c": 6.126}, "sites": [["Sc", "2e", 0, 0, 0.25], ["Co", "2b", 0.5, 0.5, 0], ["C", "2c", 0, 0.5, 0]]}}, "notes_on_the_results": {"notes": ["Through its 4 C, Sc shares edges with 2 Sc, and corners with 8 Sc (Sc–C–Sc 98 to 180°). That count leaves out Co.", "The relaxed crystal is itself among the listed phases, one built by analogy with a form of LuCoC."]}, "run_times": {"relaxation_and_ground_state": ["The learned potential PET-OMat, first guess at the structure, which DFT may not use (6 atoms): 9 s on 4 vCPUs (AMD EPYC).", "r²SCAN single point, 13 runs: from 6 s (6 atoms, 392 k-points, light settings) to 31 s (12 atoms, 216 k-points, spin-polarised, light settings) on 4 vCPUs, summing to 2.9 min.", "r²SCAN single point, 2 runs (spin-polarised): 11 s (24 atoms, 5×5×5 k-mesh, light settings) and 12 s (12 atoms, 588 k-points) on 16 vCPUs (AMD EPYC).", "r²SCAN relaxation, 4 runs (spin-polarised): from 5 s (6 atoms, 486 k-points, 5 steps) to 19 s (12 atoms, 588 k-points, 4 steps) on 16 vCPUs (AMD EPYC), summing to 54 s.", "r²SCAN single point (12 atoms, 216 k-points, spin-polarised, light settings): 2.5 min on 4 vCPUs (AMD EPYC).", "r²SCAN single point with band energies (12 atoms, 588 k-points, bands at 157 k-points, spin-polarised): 16 s on 16 vCPUs (AMD EPYC).", "Together these used 47 vCPU-minutes."]}}